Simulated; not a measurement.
{"formula": "Si(PO4)(OH)", "space_group": "C2/c", "property": "phonon spectrum", "method": {"name": "harmonic phonons by finite displacements in r²SCAN", "program": "Our DFT code for the forces and phonopy 4.13 for the interpolation, with our own scripts for the force constants and sums", "known_error": "In our tests of r²SCAN, 11 of 136 crystals with a measured structure had an imaginary mode, and in 7 crystals whose lowest mode was at 20i to 73i cm⁻¹, VASP's lay within 9 cm⁻¹ of it."}, "notes": ["The force constants are from frozen waves at 10 distinct wavevectors, on a superlattice that is at least 13 Å across.", "The LO–TO splitting is from Born charges and ε∞ found by perturbation theory in our DFT code with r²SCAN.", "The optical frequencies at Γ are without the shift of the longitudinal modes.", "The zone's boundary is listed only where a wave doubles the cell.", "The dispersion's lines are in the reciprocal axes of the conventional cell, and run from Γ up to the wave that doubles the primitive cell. A point with * is interpolated, which is least sure for the lowest branches, and can make a real mode imaginary. At ζ = 0 the longitudinal modes have their shift for that direction. A mode with * that lies below the lowest calculated one may be the interpolation's own error.", "A negative frequency is an imaginary one.", "Wavevectors q are in the reciprocal axes of the conventional cell.", "The remaining notes are on the crystal's structure and ground state.", "The gap in r²SCAN is typically 20 to 30% too narrow, by our tests."], "caution": "Some of these results are doubtful; see the notes after them.", "values": {"has_imaginary_modes": true, "most_imaginary_frequency_cm-1": -124, "most_imaginary_at": "q = (0, 1/2, 0)", "highest_frequency_cm-1": 3657, "optical_frequencies_at_gamma_cm-1": [91, 103, 161, 207, 234, 243, 248, 283, 331, 355, 356, 360, 415, 423, 425, 427, 442, 454, 454, 462, 494, 559, 559, 581, 597, 622, 622, 650, 650, 669, 682, 721, 730, 1036, 1070, 1073, 1102, 1116, 1116, 1120, 1163, 1279, 1294, 3626, 3630], "highest_longitudinal_frequency_at_gamma_cm-1": 3657, "frequencies_at_zone_boundary_cm-1": {"q = (1/2, 1/2, 0)": [-79, 82, 154, 168, 209, 220, 227, 248, 264, 276, 279, 317, 327, 339, 380, 385, 407, 431, 438, 463, 474, 494, 504, 508, 548, 553, 564, 569, 590, 602, 634, 646, 699, 707, 730, 747, 1054, 1074, 1096, 1097, 1104, 1120, 1170, 1241, 1291, 1304, 3628, 3642], "q = (1, 0, 0)": [-77, 20, 176, 204, 238, 239, 239, 243, 257, 274, 305, 349, 362, 372, 377, 405, 412, 415, 419, 435, 445, 448, 450, 505, 514, 558, 581, 596, 599, 644, 660, 663, 663, 680, 728, 775, 1038, 1074, 1078, 1102, 1118, 1159, 1160, 1222, 1278, 1295, 3631, 3641], "q = (1, 0, 1/2)": [-70, -70, 203, 203, 233, 233, 265, 265, 291, 291, 324, 324, 350, 350, 368, 368, 405, 405, 436, 436, 469, 469, 488, 488, 568, 568, 583, 583, 606, 606, 640, 640, 658, 658, 758, 758, 1069, 1069, 1093, 1093, 1127, 1127, 1192, 1192, 1296, 1296, 3635, 3635], "q = (1/2, 1/2, 1/2)": [68, 111, 137, 151, 166, 209, 226, 227, 245, 281, 307, 325, 356, 366, 371, 391, 398, 413, 426, 435, 450, 466, 494, 512, 551, 559, 578, 587, 611, 618, 627, 648, 671, 726, 749, 763, 1052, 1072, 1074, 1098, 1127, 1136, 1138, 1248, 1276, 1301, 3633, 3635], "q = (0, 0, 1/2)": [106, 106, 152, 152, 162, 162, 220, 220, 236, 236, 276, 276, 306, 306, 386, 386, 428, 428, 462, 462, 507, 507, 548, 548, 553, 553, 573, 573, 596, 596, 647, 647, 683, 683, 738, 738, 1048, 1048, 1104, 1104, 1120, 1120, 1200, 1200, 1302, 1302, 3628, 3628]}, "dispersion_cm-1": {"(ζ, 0, 0)": {"ζ = 0": [0, 0, 0, 103, 115, 161, 207, 234, 243, 251, 283, 331, 355, 356, 373, 415, 423, 427, 439, 454, 454, 462, 494, 536, 559, 559, 581, 597, 622, 629, 650, 669, 682, 700, 730, 732, 1036, 1070, 1100, 1116, 1116, 1120, 1163, 1205, 1279, 1325, 3626, 3630], "ζ = 1/2": [82, 117, 151, 152, 194, 218, 237, 241, 269, 281, 300, 303, 304, 331, 349, 392, 400, 429, 461, 463, 471, 488, 526, 538, 553, 562, 564, 584, 597, 602, 635, 649, 669, 676, 740, 752, 1050, 1065, 1103, 1110, 1113, 1122, 1196, 1198, 1289, 1308, 3628, 3635], "ζ = 1": [-77, 20, 176, 204, 238, 239, 239, 243, 257, 274, 305, 349, 362, 372, 377, 405, 412, 415, 419, 435, 445, 448, 450, 505, 514, 558, 581, 596, 599, 644, 660, 663, 663, 680, 728, 775, 1038, 1074, 1078, 1102, 1118, 1159, 1160, 1222, 1278, 1295, 3631, 3641]}, "(0, ζ, 0)": {"ζ = 0": [0, 0, 0, 91, 103, 161, 207, 234, 243, 248, 283, 331, 356, 359, 360, 418, 423, 425, 427, 442, 454, 462, 482, 494, 559, 569, 581, 597, 622, 630, 650, 650, 669, 720, 721, 774, 1036, 1070, 1073, 1102, 1116, 1116, 1163, 1264, 1279, 1294, 3626, 3657], "ζ = 1/2": [-124, 100, 118, 137, 188, 223, 231, 250, 258, 279, 314, 329, 333, 356, 362, 390, 391, 431, 436, 446, 454, 479, 480, 498, 546, 551, 573, 581, 583, 635, 647, 655, 689, 703, 747, 761, 1035, 1075, 1083, 1110, 1114, 1127, 1161, 1245, 1274, 1300, 3628, 3649], "ζ = 7/12*": [-125, 102, 132, 153, 206, 218, 232, 251, 269, 295, 309, 330, 335, 358, 358, 389, 390, 429, 438, 445, 450, 476, 476, 499, 544, 548, 571, 583, 585, 636, 649, 656, 684, 700, 746, 762, 1036, 1075, 1083, 1111, 1112, 1134, 1161, 1240, 1274, 1300, 3629, 3647], "ζ = 1": [-77, 20, 176, 204, 238, 239, 239, 243, 257, 274, 305, 349, 362, 372, 377, 405, 412, 415, 419, 435, 445, 448, 450, 505, 514, 558, 581, 596, 599, 644, 660, 663, 663, 680, 728, 775, 1038, 1074, 1078, 1102, 1118, 1159, 1160, 1222, 1278, 1295, 3631, 3641]}, "(0, 0, ζ)": {"ζ = 0": [0, 0, 0, 103, 113, 161, 207, 234, 243, 249, 283, 332, 355, 356, 377, 415, 423, 427, 431, 454, 454, 462, 478, 555, 559, 559, 581, 597, 622, 628, 650, 669, 682, 697, 730, 741, 1036, 1070, 1086, 1116, 1116, 1120, 1163, 1220, 1279, 1321, 3626, 3630], "ζ = 1/4*": [58, 81, 115, 119, 125, 188, 204, 212, 242, 244, 282, 304, 322, 338, 388, 397, 419, 437, 454, 461, 473, 479, 500, 552, 553, 564, 576, 591, 609, 624, 652, 653, 676, 694, 734, 739, 1039, 1060, 1094, 1113, 1118, 1119, 1177, 1215, 1286, 1316, 3626, 3630], "ζ = 1/2": [106, 106, 152, 152, 162, 162, 220, 220, 236, 236, 276, 276, 306, 306, 386, 386, 428, 428, 462, 462, 507, 507, 548, 548, 553, 553, 573, 573, 596, 596, 647, 647, 683, 683, 738, 738, 1048, 1048, 1104, 1104, 1120, 1120, 1200, 1200, 1302, 1302, 3628, 3628]}}, "density_of_states": {"bin_width_cm-1": 200, "percent_of_modes": [8, 24, 26, 15, 0, 15, 6, 0, 0, 0, 0, 0, 0, 0, 0, 0, 0, 0, 4], "percent_imaginary": 1.4}, "mean_frequency_cm-1": null, "zero_point_energy_meV_per_atom": null, "vibrational_entropy_J_per_K_mol_atoms": null, "isochoric_heat_capacity_J_per_K_mol_atoms": null}, "structure": {"cell": {"a": 6.854, "b": 6.91, "c": 6.86, "beta": 119.65}, "sites": [["H", "4e", 0, 0.5248, 0.25], ["Si", "4c", 0.25, 0.25, 0], ["P", "4e", 0, 0.12, 0.25], ["O", "4e", 0, 0.6655, 0.25], ["O", "8f", 0.1022, 0.2566, 0.1504], ["O", "8f", 0.1793, 0.0089, 0.9317]], "relaxed_in": "r²SCAN", "starting_structure": "a calculated one from the Materials Project"}, "ground_state": {"method": "r²SCAN", "program": "our DFT code", "energy_above_hull_meV_per_atom": 16, "magnetic_order": "none"}, "notes_on_the_results": {"notes": ["There are imaginary modes at 5 of the 10 wavevectors that were calculated. The lowest calculated mode is 124i cm⁻¹ at q = (0, 1/2, 0). It has 51% of its kinetic energy on H and 44% on O. H moves furthest. So the crystal would distort at 0 K, unless zero-point motion prevents it. Heat can make such a structure stable, which harmonic phonons can't show.", "The sums over the modes don't count as values, since they need every mode to be real. With every imaginary mode, which is 1.4% of all, taken as a real one of the same size, the sums over the zone give a mean frequency of 709 cm⁻¹, a zero-point energy of 131.9 meV per atom, and at 298 K an entropy of 11.3 and a heat capacity of 13.8 J/(K·mol of atoms). The lowest gap in the spectrum runs from 775 to 1035 cm⁻¹.", "The remaining notes are on the crystal's structure and ground state.", "The crystal's relaxation began in space group P2_1/c with 32 atoms in the primitive cell, and ended within 0.03 Å of the higher symmetry of space group C2/c."]}, "run_times": {"this_property": ["Our DFT code, r²SCAN single point, 31 runs (16 atoms, 96 k-points): 13 to 18 s each on 4 vCPUs (AMD EPYC), summing to 7.6 min.", "Our DFT code, r²SCAN single point, 141 runs: from 6 s (32 atoms, 48 k-points) to 24 s (64 atoms, 24 k-points) on 16 vCPUs, summing to 28 min.", "Our DFT code, r²SCAN DFPT permittivity and Born charges with their ground state (16 atoms, 64 k-points, further k-points of its own for the field's response): 12 s on 16 vCPUs (Intel Xeon).", "phonopy, phonon spectrum and thermal properties from given force constants (16 atoms): 5 s on 4 vCPUs (AMD EPYC).", "phonopy, phonon density of states from given force constants (16 atoms): 3 s on 4 vCPUs (AMD EPYC).", "phonopy, phonon dispersion from given force constants (16 atoms): 1 s on 4 vCPUs (AMD EPYC).", "Together these used 8.0 vCPU-hours."]}}